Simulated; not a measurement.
{"formula": "HfVMn4", "space_group": "R3m", "property": "orbital make-up of the electronic states", "method": {"name": "r²SCAN, with Löwdin's projections of the states", "program": "our DFT code", "known_error": "In our tests on 61 crystals, our DFT code and VASP agreed within 0.05 eV on a centre and 1 point on a share nine times in ten, but another choice of orbitals often changes a share by 10 to 60% of itself, and typically moves a centre by 0.1 eV, or by 0.3 for an early metal's d and 0.7 for a metal's p."}, "notes": ["Our DFT code projects the states on free atoms' orbitals, made orthogonal by Löwdin's method, and our own script averages over energy, so counts and shares are approximate.", "A shell's centre is the mean energy of the middle 80% of its filled states, over all its element's atoms, and its marks are the means around their 10% and 90% points. Its count includes its share of the bonds, so a formally empty shell has one too.", "Energies are from the Fermi level, and states are counted down to −12 eV, or −17 for Hf 5d and V 3d. A shell may have gaps between its marks, so its centre is a mean and needn't be a level. Weight in a distant band can pull a mark far out, and the centre too.", "Densities of states are of both spins, and are converged to about 5%, except beside narrow peaks and in dips. Those at the Fermi level are averaged over about 0.1 eV, so beside a steep edge they take in its tail.", "The rest of the states lies in shells that aren't named, such as most elements' outer s, or in no orbital, as between the atoms. Most metals' empty p shells aren't projected on, so their neighbours' counts and shares take in part of that weight.", "These states are calculated without spin–orbit coupling, which would split Hf 5d.", "The remaining notes are on the crystal's structure and ground state.", "r²SCAN can give a metal moments that are too large, or that the real one lacks, and can choose the wrong order.", "r²SCAN's large moments on Mn made several metals' volumes over 5% too large in our tests."], "values": {"filled_shells": {"Hf 5d": {"electrons_per_atom": 3.3, "centre_eV": -2.27, "lower_mark_eV": -4.4, "upper_mark_eV": -0.5}, "V 3d": {"electrons_per_atom": 3.8, "centre_eV": -1.74, "lower_mark_eV": -3.6, "upper_mark_eV": -0.5}, "Mn 3d": {"electrons_per_atom": 5.7, "centre_eV": -2.85, "lower_mark_eV": -4.3, "upper_mark_eV": -1.0}}, "states_at_the_fermi_level_per_eV_per_atom": 0.75, "mean_states_per_eV_per_atom_in_ranges_from_the_fermi_level": {"−1.5 to 0 eV": 0.84, "−0.3 to 0 eV": 0.75, "0 to 0.3 eV": 0.89, "0 to 1.5 eV": 1.26}, "shares_at_the_fermi_level_percent": {"Mn 3d": 52, "V 3d": 18, "Hf 5d": 15, "the rest": 16}, "states_at_the_fermi_level_per_eV_per_atom_of_its_element": {"Hf 5d": 0.66, "V 3d": 0.81, "Mn 3d": 0.58}}, "structure": {"cell": {"a": 5.117, "c": 11.791}, "sites": [["Hf", "3a", 0, 0, 0], ["V", "3a", 0, 0, 0.2547], ["Mn", "3a", 0, 0, 0.6282], ["Mn", "9b", 0.1669, 0.8331, 0.4614]], "relaxed_in": "r²SCAN", "starting_structure": "a calculated one from the Alexandria database"}, "ground_state": {"method": "r²SCAN", "program": "our DFT code", "energy_above_hull_meV_per_atom": 140, "magnetic_order": "ferrimagnetic"}, "notes_on_the_results": {"notes": ["Within 1.5 eV of the Fermi level the density of states, per eV and atom and averaged over about 0.1 eV, is highest (2.03) at +0.85 eV. It stays above half of that from +0.33 to +1.13 eV. Within 1.5 eV of the Fermi level it is lowest (0.50) at −0.80 eV.", "The remaining notes are on the crystal's structure and ground state.", "The crystal's relaxation began in space group F-43m with 6 atoms in the primitive cell, and didn't keep that symmetry."]}, "run_times": {"this_property": ["Our DFT code, r²SCAN single point with density of states (6 atoms, 9×9×9 k-mesh, 16×16×16 k-mesh for the density of states, spin-polarised): 33 s on 16 vCPUs (AMD EPYC)."]}}